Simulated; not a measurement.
{"formula": "LaAl2", "space_group": "Fd-3m", "property": "relaxed structure and ground state", "method": {"name": "B3LYP", "program": "dft", "in_general": "The crystal is relaxed with density functional theory in a plane-wave PAW code, using B3LYP, a hybrid functional that was fitted to molecules, with a fifth of exact exchange, with spin. DFT starts from a learned potential's guess (PET-MAD or PET-OMat) where that lies near the starting structure, and from the starting structure too where the guess goes far. A few collinear magnetic orders are tried wherever a moment survives, and the relaxation keeps the starting symmetry unless such an order lowers it. All this is at 0 K, for perfectly ordered crystals, without zero-point energy, spin–orbit coupling, a Hubbard U or long-range dispersion forces. Here r²SCAN relaxes each crystal first and searches its magnetic orders. B3LYP then relaxes it again on a coarser k-mesh, and its energy is corrected to the usual mesh by the change that r²SCAN shows between the two. In HSE06, where we tested it, that leaves an error of about 2 meV per atom in an insulator, and up to 20 in a metal. Where both functionals give a crystal no moments and a gap of over 0.15 eV, and r²SCAN shows that the coarser mesh displaces its structure, that is corrected in the same way."}, "notes": ["B3LYP began from r²SCAN's result, and ran on a coarser k-mesh. Its energy is corrected to the usual mesh by the change that r²SCAN shows between the two, which in a metal leaves it uncertain by 5 to 20 meV per atom."], "values": {"volume_Å3_per_atom": 23.26, "density_g_per_cm3": 4.59, "formation_energy_eV_per_atom": -0.578, "band_gap_eV": 0.0, "magnetic_order": "none"}, "structure": {"origin_choice": 2, "cell": {"a": 8.234}, "sites": [["La", "8a", 0.125, 0.125, 0.125], ["Al", "16d", 0.5, 0.5, 0.5]], "relaxed_in": "B3LYP", "starting_structure": "a calculated one from the Materials Project", "before_relaxation": {"space_group": "Fd-3m", "origin_choice": 2, "cell": {"a": 8.129}, "sites": [["La", "8a", 0.125, 0.125, 0.125], ["Al", "16d", 0.5, 0.5, 0.5]]}}, "notes_on_the_results": {"notes": ["Relaxed LaAl₂: space group Fd-3m, 6 atoms in the primitive cell, 23.26 Å³ per atom, 4.59 g/cm³", "Neighbours: La has 12 Al at 3.41 Å and 4 La at 3.57 Å. Al has 6 Al at 2.91 Å and 6 La at 3.41 Å [icosahedron].", "Formation energy: −0.578 eV per atom, from double hcp La (space group P6_3/mmc) and fcc Al (space group Fm-3m).", "Magnetism: no moments. No lower state with moments came from a search in r²SCAN.", "r²SCAN had relaxed the crystal to 22.42 Å³ per atom.", "Band gap (B3LYP): none, so it is a metal."]}, "run_times": {"this_calculation": ["r²SCAN single point, 12 runs: from 3 s (6 atoms, 6×6×6 k-mesh, light settings) to 14 s (12 atoms, 108 k-points, spin-polarised, light settings) on 4 vCPUs (Intel Xeon), summing to 79 s.", "r²SCAN relaxation (6 atoms, 7×7×7 k-mesh, 4 steps): 5 s on 4 vCPUs (Intel Xeon).", "B3LYP relaxation (6 atoms, 5×5×5 k-mesh, 4 steps): 65 s on 16 vCPUs (AMD EPYC).", "Together these used 23 vCPU-minutes."]}}